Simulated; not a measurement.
{"material": "Au(001) on CaWO₄(001) (scheelite structure)", "family": "metal films on oxides and halides", "design": {"metal": "Au(001)", "substrate": "CaWO4(001)"}, "interface": "Au(001) on CaWO₄(001) (scheelite structure)", "metal_structure": "fcc", "model": "A clean film on a clean face, at 0 K. It is strained to a common cell with at least six of its atoms to a layer, and never to a smaller one or a multiple of that, even where the two lattices match, so it usually meets the face at many different sites. The work of adhesion is the work to part them, or twice the metal's surface energy if that is less. The contact angle follows from it by the Young–Dupré equation.", "method": "r²SCAN+rVV10 with PAW at 450 eV, in the DFT code. The learned potential PET-MAD searched for the face's reconstruction and the film's placing, and DFT relaxed the lowest that it found, with the ceramic's lower half held and the film's outer layers rigid. There is no dipole correction. Each material's crystal and surface energy, and an insulator's band edges, were calculated once beforehand, and aren't among this design's timed runs.", "check_against_measurements": {"summary": "The work of adhesion was compared with published wetting, mostly read at second hand (Harding 1970, Ogino 1973, Li 1992, Gladkikh 2015, and others). Nearly all is of liquid drops, whose works were divided by 0.78, the median ratio of the liquids' measured tensions to the calculated surface energies. On 46 pairs, changes were 0.73 J/m² off, against 0.84 for predicting none, but changes of substrate alone were no better than predicting none, and Fe, Co and Ni on silica came out about 1 J/m² too low. So the least change is supported only for a change of metal. A single contact angle, fitted to all pairs, does better, at 0.60. Pairs that reacted in the laboratory were left out, though some are allowed here, such as Ti on MgO. The angle was not scored, and the height and the barrier are unchecked. Three pairs that were found later, on Y₂O₃ and BaTiO₃, were missed by 0.4 to 0.6 J/m², and leave those figures nearly as they are. Only 16 of the listed crystals were compared, so the rest are unchecked, as are films of Sb, Bi and compounds.", "properties": {"work of adhesion": {"bar": "missed, with an error in a change of 0.73 J/m² where at most 0.45 was allowed, and 73% of signs right where 80% were needed", "least_change_taken_as_resolved": "0.8 J/m²"}}, "failed": {"a work of adhesion's change between two substrates": "an error in a change of 0.68 J/m², against a bar of 0.45 and 0.60 for predicting no change"}}, "warnings": ["There is no Hubbard U, and no spin unless the metal is a magnet, so electrons that pass to the oxide's cations are poorly described."], "work_of_adhesion_J_per_m2": 0.47, "work_to_part_J_per_m2": 0.47, "work_to_part_before_sides_relax_J_per_m2": 0.49, "work_to_part_by_PET_MAD_J_per_m2": 0.11, "given_back_as_sides_relax_J_per_m2": {"film": 0.01, "ceramic": 0.01}, "contact_angle_degrees": 131, "metal_surface_energy_J_per_m2": 1.39, "ceramic_surface_energy_mean_of_both_faces_J_per_m2": 0.75, "first_layer_above_highest_ceramic_atom_angstrom": 2.55, "first_layer_to_nearest_ceramic_atom": {"Au–O": {"least_angstrom": 2.63, "mean_angstrom": 3.0, "film_atoms": 13, "film_atoms_near_the_least": 8, "near_means_within_angstrom": 0.35}, "Au–Ca": {"least_angstrom": 3.5, "mean_angstrom": 4.06, "film_atoms": 13, "film_atoms_near_the_least": 4, "near_means_within_angstrom": 0.35}, "Au–W": {"least_angstrom": 3.73, "mean_angstrom": 4.18, "film_atoms": 13, "film_atoms_near_the_least": 4, "near_means_within_angstrom": 0.35}}, "in_the_top_angstrom_of_a_cell_of_the_bare_face": "2 O", "area_angstrom2": 108.8, "film_principal_strains": [-0.002, -0.002], "angle_as_laid_between_film_shortest_in_plane_bond_and_face_shortest_repeat_degrees": 33.7, "k_mesh": [3, 3, 1], "electron_barrier_with_HSE06_edges_eV": 1.79, "ceramic_HSE06_gap_on_its_mesh_eV": 5.69, "barrier_range_over_the_middle_atoms_eV": 0.16, "barrier_definition": "The bulk's HSE06 conduction edge, lined up on the electrostatic potential at the slab's middle atoms, less the slab's r²SCAN+rVV10 Fermi level. The range is the span of those atoms' line-ups. That span is between single sites of a thin, relaxed slab, and isn't the mean's error. In 173 test designs the innermost atoms alone moved the mean by at most about 0.25 eV.", "bulk_HSE06_and_r2SCAN_edges_seconds_on_16_CPUs": 57, "crystals": ["CaWO₄ is indexed in I41/a, with a = 5.217 Å, c = 11.261 Å, as DFT relaxed it. It started from the Crystallography Open Database's entry 9009627, which PET-MAD relaxed first."], "structure_relaxed_by_PET_MAD": {"cell_angstrom": [[10.433, 0.0, 0.0], [0.0, 10.433, 0.0], [0.0, 0.0, 30.183]], "elements": ["O", "O", "O", "O", "O", "O", "O", "O", "Ca", "Ca", "Ca", "Ca", "W", "W", "W", "W", "O", "O", "O", "O", "O", "O", "O", "O", "O", "O", "O", "O", "O", "O", "O", "O", "Ca", "Ca", "Ca", "Ca", "W", "W", "W", "W", "O", "O", "O", "O", "O", "O", "O", "O", "O", "O", "O", "O", "O", "O", "O", "O", "Ca", "Ca", "Ca", "Ca", "W", "W", "W", "W", "O", "O", "O", "O", "O", "O", "O", "O", "O", "O", "O", "O", "O", "O", "O", "O", "Ca", "Ca", "Ca", "Ca", "W", "W", "W", "W", "O", "O", "O", "O", "O", "O", "O", "O", "Au", "Au", "Au", "Au", "Au", "Au", "Au", "Au", "Au", "Au", "Au", "Au", "Au", "Au", "Au", "Au", "Au", "Au", "Au", "Au", "Au", "Au", "Au", "Au", "Au", "Au", "Au", "Au", "Au", "Au", "Au", "Au", "Au", "Au", "Au", "Au", "Au", "Au", "Au", "Au", "Au", "Au", "Au", "Au", "Au", "Au", "Au", "Au", "Au", "Au", "Au", "Au"], "positions_angstrom": [[4.069, 0.885, 5.5], [4.069, 6.101, 5.5], [9.285, 0.885, 5.5], [9.285, 6.101, 5.5], [1.153, 4.341, 5.501], [1.153, 9.557, 5.501], [6.37, 4.341, 5.501], [6.37, 9.557, 5.501], [2.61, 2.612, 6.505], [2.61, 7.829, 6.505], [7.827, 2.612, 6.505], [7.827, 7.829, 6.505], [0.002, 0.004, 6.503], [0.002, 5.221, 6.503], [5.219, 0.004, 6.503], [5.219, 5.221, 6.503], [4.304, 3.931, 7.402], [4.304, 9.147, 7.402], [9.52, 3.931, 7.402], [9.52, 9.147, 7.402], [0.915, 1.295, 7.402], [0.915, 6.512, 7.402], [6.132, 1.295, 7.402], [6.132, 6.512, 7.402], [3.473, 1.25, 8.287], [3.473, 6.466, 8.287], [8.69, 1.25, 8.287], [8.69, 6.466, 8.287], [1.745, 3.975, 8.285], [1.745, 9.191, 8.285], [6.961, 3.975, 8.285], [6.961, 9.191, 8.285], [0.001, 2.611, 9.237], [0.001, 7.827, 9.237], [5.218, 2.611, 9.237], [5.218, 7.827, 9.237], [2.61, 0.003, 9.245], [2.61, 5.219, 9.245], [7.826, 0.003, 9.245], [7.826, 5.219, 9.245], [3.867, 4.403, 10.221], [3.867, 9.62, 10.221], [9.084, 4.403, 10.221], [9.084, 9.62, 10.221], [1.349, 0.814, 10.221], [1.349, 6.03, 10.221], [6.566, 0.814, 10.221], [6.566, 6.03, 10.221], [1.35, 3.423, 11.169], [1.353, 8.634, 11.153], [6.578, 3.427, 11.156], [6.576, 8.637, 11.143], [3.857, 1.797, 11.154], [3.862, 7.008, 11.16], [9.074, 1.798, 11.15], [9.081, 7.009, 11.16], [0.004, 0.001, 12.088], [0.004, 5.222, 12.109], [5.217, -0.002, 12.085], [5.219, 5.216, 12.101], [2.611, 2.612, 12.13], [2.606, 7.822, 12.126], [7.831, 2.616, 12.126], [7.825, 7.827, 12.121], [1.744, 1.379, 13.108], [1.756, 6.58, 13.104], [6.96, 1.371, 13.084], [6.976, 6.576, 13.088], [3.464, 3.86, 13.096], [3.471, 9.064, 13.089], [8.7, 3.855, 13.097], [8.7, 9.062, 13.088], [0.889, 3.928, 14.038], [0.9, 9.141, 13.982], [6.121, 3.911, 13.992], [6.125, 9.127, 13.952], [4.328, 1.293, 13.974], [4.344, 6.504, 14.013], [9.534, 1.307, 13.962], [9.552, 6.521, 14.03], [2.62, -0.004, 14.904], [2.621, 5.22, 14.934], [7.825, -0.008, 14.879], [7.822, 5.218, 14.928], [-0.021, 2.604, 14.864], [0.006, 7.849, 14.875], [5.237, 2.587, 14.852], [5.246, 7.826, 14.854], [1.123, 1.72, 15.891], [1.199, 7.028, 15.896], [6.408, 1.72, 15.858], [6.447, 7.007, 15.864], [4.058, 3.424, 15.871], [4.088, 8.699, 15.867], [9.213, 3.425, 15.879], [9.277, 8.735, 15.881], [16.646, 4.802, 18.434], [10.247, 5.624, 18.452], [7.84, 7.164, 18.443], [14.25, 6.387, 18.428], [11.884, 8.049, 18.46], [9.423, 9.624, 18.428], [7.036, 11.21, 18.43], [15.87, 8.819, 18.487], [13.464, 10.431, 18.447], [11.071, 12.022, 18.455], [8.611, 3.227, 18.427], [15.019, 12.827, 18.498], [12.623, 4.056, 18.438], [6.64, 2.803, 20.512], [10.635, 3.598, 20.516], [8.233, 5.205, 20.525], [14.652, 4.411, 20.534], [12.242, 6.02, 20.536], [9.832, 7.623, 20.516], [7.436, 9.226, 20.515], [16.256, 6.814, 20.525], [13.853, 8.417, 20.532], [11.434, 10.021, 20.515], [9.041, 11.635, 20.488], [15.458, 10.839, 20.535], [13.034, 12.441, 20.541], [16.66, 4.815, 22.633], [10.239, 5.617, 22.633], [7.832, 7.222, 22.633], [14.252, 6.42, 22.633], [11.844, 8.025, 22.633], [9.437, 9.63, 22.633], [7.029, 11.235, 22.633], [15.857, 8.828, 22.633], [13.449, 10.433, 22.633], [11.042, 12.038, 22.633], [8.634, 3.21, 22.633], [15.054, 12.84, 22.633], [12.647, 4.012, 22.633], [6.628, 2.808, 24.683], [10.64, 3.611, 24.683], [8.233, 5.216, 24.683], [14.653, 4.414, 24.683], [12.246, 6.019, 24.683], [9.838, 7.624, 24.683], [7.43, 9.229, 24.683], [16.258, 6.821, 24.683], [13.851, 8.426, 24.683], [11.443, 10.031, 24.683], [9.035, 11.636, 24.683], [15.456, 10.834, 24.683], [13.048, 12.439, 24.683]]}, "structure_relaxed_by_DFT": {"cell_angstrom": [[10.433, 0.0, 0.0], [0.0, 10.433, 0.0], [0.0, 0.0, 30.183]], "elements": ["O", "O", "O", "O", "O", "O", "O", "O", "Ca", "Ca", "Ca", "Ca", "W", "W", "W", "W", "O", "O", "O", "O", "O", "O", "O", "O", "O", "O", "O", "O", "O", "O", "O", "O", "Ca", "Ca", "Ca", "Ca", "W", "W", "W", "W", "O", "O", "O", "O", "O", "O", "O", "O", "O", "O", "O", "O", "O", "O", "O", "O", "Ca", "Ca", "Ca", "Ca", "W", "W", "W", "W", "O", "O", "O", "O", "O", "O", "O", "O", "O", "O", "O", "O", "O", "O", "O", "O", "Ca", "Ca", "Ca", "Ca", "W", "W", "W", "W", "O", "O", "O", "O", "O", "O", "O", "O", "Au", "Au", "Au", "Au", "Au", "Au", "Au", "Au", "Au", "Au", "Au", "Au", "Au", "Au", "Au", "Au", "Au", "Au", "Au", "Au", "Au", "Au", "Au", "Au", "Au", "Au", "Au", "Au", "Au", "Au", "Au", "Au", "Au", "Au", "Au", "Au", "Au", "Au", "Au", "Au", "Au", "Au", "Au", "Au", "Au", "Au", "Au", "Au", "Au", "Au", "Au", "Au"], "positions_angstrom": [[4.069, 0.885, 5.5], [4.069, 6.101, 5.5], [9.285, 0.885, 5.5], [9.285, 6.101, 5.5], [1.153, 4.341, 5.501], [1.153, 9.557, 5.501], [6.37, 4.341, 5.501], [6.37, 9.557, 5.501], [2.61, 2.612, 6.505], [2.61, 7.829, 6.505], [7.827, 2.612, 6.505], [7.827, 7.829, 6.505], [0.002, 0.004, 6.503], [0.002, 5.221, 6.503], [5.219, 0.004, 6.503], [5.219, 5.221, 6.503], [4.304, 3.931, 7.402], [4.304, 9.147, 7.402], [9.52, 3.931, 7.402], [9.52, 9.147, 7.402], [0.915, 1.295, 7.402], [0.915, 6.512, 7.402], [6.132, 1.295, 7.402], [6.132, 6.512, 7.402], [3.473, 1.25, 8.287], [3.473, 6.466, 8.287], [8.69, 1.25, 8.287], [8.69, 6.466, 8.287], [1.745, 3.975, 8.285], [1.745, 9.191, 8.285], [6.961, 3.975, 8.285], [6.961, 9.191, 8.285], [0.001, 2.611, 9.237], [0.001, 7.827, 9.237], [5.218, 2.611, 9.237], [5.218, 7.827, 9.237], [2.61, 0.003, 9.245], [2.61, 5.219, 9.245], [7.826, 0.003, 9.245], [7.826, 5.219, 9.245], [3.867, 4.403, 10.221], [3.867, 9.62, 10.221], [9.084, 4.403, 10.221], [9.084, 9.62, 10.221], [1.349, 0.814, 10.221], [1.349, 6.03, 10.221], [6.566, 0.814, 10.221], [6.566, 6.03, 10.221], [1.373, 3.429, 11.126], [1.375, 8.642, 11.12], [6.6, 3.43, 11.113], [6.599, 8.645, 11.106], [3.839, 1.788, 11.116], [3.84, 7.002, 11.12], [9.054, 1.788, 11.108], [9.057, 7.004, 11.117], [0.005, 0.002, 12.076], [0.005, 5.223, 12.087], [5.216, -0.004, 12.073], [5.216, 5.213, 12.08], [2.611, 2.609, 12.118], [2.608, 7.823, 12.118], [7.829, 2.61, 12.112], [7.825, 7.826, 12.111], [1.72, 1.378, 13.08], [1.726, 6.588, 13.08], [6.933, 1.368, 13.055], [6.942, 6.577, 13.055], [3.492, 3.849, 13.072], [3.496, 9.061, 13.069], [8.727, 3.848, 13.064], [8.727, 9.058, 13.063], [0.921, 3.921, 13.944], [0.928, 9.133, 13.919], [6.155, 3.892, 13.898], [6.158, 9.106, 13.879], [4.299, 1.299, 13.908], [4.304, 6.513, 13.927], [9.499, 1.319, 13.888], [9.513, 6.534, 13.931], [2.621, -0.003, 14.901], [2.619, 5.218, 14.922], [7.826, -0.005, 14.864], [7.824, 5.216, 14.883], [-0.022, 2.614, 14.779], [-0.006, 7.845, 14.794], [5.243, 2.586, 14.775], [5.246, 7.813, 14.777], [1.102, 1.733, 15.82], [1.142, 6.999, 15.834], [6.398, 1.718, 15.79], [6.413, 6.965, 15.791], [4.102, 3.445, 15.808], [4.116, 8.69, 15.807], [9.245, 3.457, 15.804], [9.281, 8.722, 15.815], [16.642, 4.792, 18.369], [10.219, 5.623, 18.376], [7.833, 7.178, 18.387], [14.256, 6.39, 18.378], [11.884, 8.056, 18.395], [9.43, 9.647, 18.371], [7.031, 11.204, 18.368], [15.872, 8.834, 18.418], [13.459, 10.441, 18.374], [11.059, 12.031, 18.406], [8.592, 3.216, 18.383], [15.006, 12.83, 18.441], [12.607, 4.068, 18.372], [6.626, 2.799, 20.412], [10.63, 3.605, 20.414], [8.228, 5.21, 20.43], [14.648, 4.412, 20.435], [12.23, 6.028, 20.428], [9.835, 7.626, 20.401], [7.436, 9.218, 20.418], [16.251, 6.817, 20.42], [13.855, 8.417, 20.426], [11.437, 10.018, 20.42], [9.036, 11.64, 20.401], [15.454, 10.837, 20.436], [13.029, 12.447, 20.438], [16.656, 4.811, 22.484], [10.235, 5.614, 22.484], [7.828, 7.219, 22.484], [14.248, 6.416, 22.484], [11.84, 8.021, 22.484], [9.433, 9.626, 22.484], [7.025, 11.232, 22.484], [15.853, 8.824, 22.484], [13.446, 10.429, 22.484], [11.038, 12.034, 22.484], [8.63, 3.206, 22.484], [15.051, 12.837, 22.484], [12.643, 4.009, 22.484], [6.624, 2.805, 24.534], [10.637, 3.607, 24.534], [8.229, 5.212, 24.534], [14.649, 4.41, 24.534], [12.242, 6.015, 24.534], [9.834, 7.62, 24.534], [7.426, 9.225, 24.534], [16.254, 6.817, 24.534], [13.847, 8.422, 24.534], [11.439, 10.028, 24.534], [9.032, 11.633, 24.534], [15.452, 10.83, 24.534], [13.044, 12.435, 24.534]]}, "run_times": ["search of a film's placings with PET-MAD (148 atoms): 156 s on 16 vCPUs (AMD EPYC).", "r²SCAN+rVV10 relaxation of a slab, 5 runs (52 to 148 atoms): 62 to 854 s each on 16 vCPUs (AMD EPYC).", "r²SCAN+rVV10 levels of a slab (148 atoms): 336 s on 16 vCPUs (Intel Xeon)."]}